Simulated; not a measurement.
{"formula": "HfC", "space_group": "Fm-3m", "property": "the elastic constants, and the bulk, shear and Young's moduli", "method": {"name": "small strains, starting from the crystal as relaxed in MS2", "program": "VASP 6.6.1", "run_in": "MS2", "as_run": ["VASP strained the relaxed crystal, in MS2."], "in_general": "The cell is strained slightly along each independent direction, its atoms are relaxed, and the elastic constants are read from the stresses, in the ground state's own method and magnetic order. The moduli are Hill's means for a dense polycrystal at 0 K. They say how a perfect crystal gives at first, and nothing of when it yields or breaks. Our DFT code, VASP or ABINIT gives the forces and stresses, and our own scripts fit the constants to them. Outside our DFT code they also relax the atoms, and they correct VASP's stress for its cutoff."}, "notes": ["VASP strained the relaxed crystal, in MS2."], "structure": {"cell": {"a": 4.618}, "sites": [["Hf", "4a", 0, 0, 0], ["C", "4b", 0.5, 0.5, 0.5]], "relaxed_in": "MS2", "starting_structure": "a calculated one from the Materials Project"}, "values": {"bulk_modulus_in_GPa": 258, "shear_modulus_in_GPa": 196, "Young's_modulus_in_GPa": 470}, "notes_on_the_results": {"notes": ["Elastic constants in GPa (atoms relaxed under strains of about 2%): C₁₁ = 557, C₁₂ = 108, C₄₄ = 180.", "A polycrystal, by Hill's mean: bulk modulus 258 GPa, shear modulus 196 GPa, Young's modulus 470 GPa, Poisson's ratio 0.20."]}, "run_times": {"this_calculation": ["The learned potential PET-OMat, finite-difference Hessian to precondition DFT's relaxation, 2 runs (2 atoms): 1 s each on 4 vCPUs (Intel Xeon).", "VASP, MS2 relaxation in a fixed cell for the elastic constants, 2 runs (2 atoms, 25×25×25 k-mesh, 1 step): 1.7 to 1.9 min each on 16 vCPUs.", "Together these used 57 vCPU-minutes."]}}